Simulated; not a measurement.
{"formula": "C15H16N5O3", "space_group": "P-1", "property": "electric field gradients and quadrupole couplings", "method": {"name": "r²SCAN+rVV10", "program": "dft", "known_error": "In our tests on 74 crystals, none a known magnet or with a U, 83 quadrupole couplings lay typically 10% from the measured ones, but small ones can be far off, and in four salts with nearly degenerate d orbitals Fe's Mössbauer splittings were mostly 1.6 to 3 times too large."}, "notes": ["The gradients are for atoms at rest. Vzz is the tensor's principal value of largest size. A coupling is the size of eQVzz/h, for the isotope's tabulated quadrupole moment Q (Stone, IAEA, INDC(NDS)-0833, 2021). A site's number counts its element's sites in the structure's order.", "The gradients are those of the magnetic state, whose order, uneven filling of the orbitals or slight distortion can give a site a gradient or an asymmetry that the structure's symmetry forbids. Where it makes a site's atoms differ, the largest is given. An NQR line leaves out the hyperfine field of that order, which would split it.", "Our tests had no ²H, and no ¹⁴N in a molecule. Where water or a CH₃, NH₃ or NH₄ group turns, a measured coupling is an average, and can be far smaller.", "The remaining notes are on the crystal's structure and ground state.", "r²SCAN+rVV10 can choose the wrong magnetic order, or give one to a crystal that really has none."], "caution": "Some of these results are doubtful; see the notes after them.", "values": {"sites": {"C1": {"Vzz_1e21_V_per_m2": 1.94, "asymmetry": 0.22}, "C2": {"Vzz_1e21_V_per_m2": 2.27, "asymmetry": 0.12}, "C3": {"Vzz_1e21_V_per_m2": -3.33, "asymmetry": 0.33}, "C4": {"Vzz_1e21_V_per_m2": -3.23, "asymmetry": 0.21}, "C5": {"Vzz_1e21_V_per_m2": 2.08, "asymmetry": 0.17}, "C6": {"Vzz_1e21_V_per_m2": 2.23, "asymmetry": 0.14}, "C7": {"Vzz_1e21_V_per_m2": 3.23, "asymmetry": 0.04}, "C8": {"Vzz_1e21_V_per_m2": 2.91, "asymmetry": 0.72}, "C9": {"Vzz_1e21_V_per_m2": 3.83, "asymmetry": 0.02}, "C10": {"Vzz_1e21_V_per_m2": 3.2, "asymmetry": 0.18}, "C11": {"Vzz_1e21_V_per_m2": 2.32, "asymmetry": 0.72}, "C12": {"Vzz_1e21_V_per_m2": -1.56, "asymmetry": 0.96}, "C13": {"Vzz_1e21_V_per_m2": 3.93, "asymmetry": 0.13}, "C14": {"Vzz_1e21_V_per_m2": 1.82, "asymmetry": 0.83}, "C15": {"Vzz_1e21_V_per_m2": 3.81, "asymmetry": 0.24}, "H1": {"Vzz_1e21_V_per_m2": 2.89, "asymmetry": 0.08, "isotope": "2H", "quadrupole_coupling_size_MHz": 0.2, "highest_NQR_line_MHz": 0.154}, "H2": {"Vzz_1e21_V_per_m2": 2.84, "asymmetry": 0.07, "isotope": "2H", "quadrupole_coupling_size_MHz": 0.196, "highest_NQR_line_MHz": 0.15}, "H3": {"Vzz_1e21_V_per_m2": 2.73, "asymmetry": 0.08, "isotope": "2H", "quadrupole_coupling_size_MHz": 0.189, "highest_NQR_line_MHz": 0.145}, "H4": {"Vzz_1e21_V_per_m2": 2.92, "asymmetry": 0.05, "isotope": "2H", "quadrupole_coupling_size_MHz": 0.202, "highest_NQR_line_MHz": 0.154}, "H5": {"Vzz_1e21_V_per_m2": 2.75, "asymmetry": 0.06, "isotope": "2H", "quadrupole_coupling_size_MHz": 0.19, "highest_NQR_line_MHz": 0.146}, "H6": {"Vzz_1e21_V_per_m2": 2.8, "asymmetry": 0.04, "isotope": "2H", "quadrupole_coupling_size_MHz": 0.193, "highest_NQR_line_MHz": 0.147}, "H7": {"Vzz_1e21_V_per_m2": 2.74, "asymmetry": 0.07, "isotope": "2H", "quadrupole_coupling_size_MHz": 0.189, "highest_NQR_line_MHz": 0.145}, "H8": {"Vzz_1e21_V_per_m2": 2.87, "asymmetry": 0.05, "isotope": "2H", "quadrupole_coupling_size_MHz": 0.199, "highest_NQR_line_MHz": 0.151}, "H9": {"Vzz_1e21_V_per_m2": 2.36, "asymmetry": 0.19, "isotope": "2H", "quadrupole_coupling_size_MHz": 0.163, "highest_NQR_line_MHz": 0.13}, "H10": {"Vzz_1e21_V_per_m2": 2.78, "asymmetry": 0.07, "isotope": "2H", "quadrupole_coupling_size_MHz": 0.192, "highest_NQR_line_MHz": 0.147}, "H11": {"Vzz_1e21_V_per_m2": 2.85, "asymmetry": 0.07, "isotope": "2H", "quadrupole_coupling_size_MHz": 0.197, "highest_NQR_line_MHz": 0.152}, "H12": {"Vzz_1e21_V_per_m2": 2.82, "asymmetry": 0.07, "isotope": "2H", "quadrupole_coupling_size_MHz": 0.195, "highest_NQR_line_MHz": 0.15}, "H13": {"Vzz_1e21_V_per_m2": 3.16, "asymmetry": 0.14, "isotope": "2H", "quadrupole_coupling_size_MHz": 0.219, "highest_NQR_line_MHz": 0.172}, "H14": {"Vzz_1e21_V_per_m2": 2.68, "asymmetry": 0.08, "isotope": "2H", "quadrupole_coupling_size_MHz": 0.186, "highest_NQR_line_MHz": 0.143}, "H15": {"Vzz_1e21_V_per_m2": 2.77, "asymmetry": 0.07, "isotope": "2H", "quadrupole_coupling_size_MHz": 0.191, "highest_NQR_line_MHz": 0.147}, "H16": {"Vzz_1e21_V_per_m2": 2.64, "asymmetry": 0.07, "isotope": "2H", "quadrupole_coupling_size_MHz": 0.182, "highest_NQR_line_MHz": 0.14}, "O1": {"Vzz_1e21_V_per_m2": 14.4, "asymmetry": 0.76, "isotope": "17O", "quadrupole_coupling_size_MHz": 8.9, "highest_NQR_line_MHz": 2.45}, "O2": {"Vzz_1e21_V_per_m2": -13.6, "asymmetry": 0.46, "isotope": "17O", "quadrupole_coupling_size_MHz": 8.41, "highest_NQR_line_MHz": 2.43}, "O3": {"Vzz_1e21_V_per_m2": 15.1, "asymmetry": 0.71, "isotope": "17O", "quadrupole_coupling_size_MHz": 9.36, "highest_NQR_line_MHz": 2.6}, "N1": {"Vzz_1e21_V_per_m2": -8.56, "asymmetry": 0.18, "Vzz_axis": "at 58° to its shortest bond (to C)", "isotope": "14N", "quadrupole_coupling_size_MHz": 4.23, "highest_NQR_line_MHz": 3.37}, "N2": {"Vzz_1e21_V_per_m2": -9.25, "asymmetry": 0.74, "Vzz_axis": "at 42° to its shortest bond (to C)", "isotope": "14N", "quadrupole_coupling_size_MHz": 4.57, "highest_NQR_line_MHz": 4.27}, "N3": {"Vzz_1e21_V_per_m2": -8.92, "asymmetry": 0.81, "Vzz_axis": "at 41° to its shortest bond (to C)", "isotope": "14N", "quadrupole_coupling_size_MHz": 4.41, "highest_NQR_line_MHz": 4.2}, "N4": {"Vzz_1e21_V_per_m2": -8.15, "asymmetry": 0.48, "Vzz_axis": "along a", "isotope": "14N", "quadrupole_coupling_size_MHz": 4.03, "highest_NQR_line_MHz": 3.5}, "N5": {"Vzz_1e21_V_per_m2": -8.42, "asymmetry": 0.43, "Vzz_axis": "along a", "isotope": "14N", "quadrupole_coupling_size_MHz": 4.16, "highest_NQR_line_MHz": 3.57}}}, "structure": {"cell": {"a": 6.508, "b": 10.251, "c": 10.575, "alpha": 85.89, "beta": 81.06, "gamma": 86.27}, "sites": [["C", "2i", 0.0076, 0.0691, 0.1071], ["C", "2i", 0.0506, 0.1234, 0.4459], ["C", "2i", 0.1462, 0.921, 0.5578], ["C", "2i", 0.1791, 0.9833, 0.9086], ["C", "2i", 0.1851, 0.0524, 0.0167], ["C", "2i", 0.1963, 0.0449, 0.5038], ["C", "2i", 0.1863, 0.443, 0.8623], ["C", "2i", 0.1892, 0.5687, 0.8042], ["C", "2i", 0.2092, 0.3379, 0.7845], ["C", "2i", 0.2333, 0.3625, 0.6525], ["C", "2i", 0.2326, 0.492, 0.6022], ["C", "2i", 0.2575, 0.5217, 0.4619], ["C", "2i", 0.2543, 0.8065, 0.2461], ["C", "2i", 0.2995, 0.573, 0.2056], ["C", "2i", 0.3472, 0.3365, 0.1822], ["H", "2i", 0.0156, 0.1197, 0.1927], ["H", "2i", 0.0889, 0.2206, 0.4058], ["H", "2i", 0.1187, 0.8544, 0.3015], ["H", "2i", 0.1697, 0.4298, 0.9656], ["H", "2i", 0.1759, 0.6532, 0.862], ["H", "2i", 0.2085, 0.238, 0.8259], ["H", "2i", 0.199, 0.306, 0.1609], ["H", "2i", 0.2526, 0.2839, 0.5882], ["H", "2i", 0.2561, 0.7521, 0.6264], ["H", "2i", 0.2386, 0.811, 0.1452], ["H", "2i", 0.3312, 0.0905, 0.0308], ["H", "2i", 0.3505, 0.0789, 0.5048], ["H", "2i", 0.3304, 0.9231, 0.7492], ["H", "2i", 0.3937, 0.8551, 0.2584], ["H", "2i", 0.4201, 0.2566, 0.2357], ["H", "2i", 0.4469, 0.3637, 0.093], ["O", "2i", 0.2922, 0.8469, 0.6154], ["O", "2i", 0.3143, 0.595, 0.0897], ["O", "2i", 0.3564, 0.9709, 0.8221], ["N", "2i", 0.2109, 0.5936, 0.6773], ["N", "2i", 0.2499, 0.647, 0.4207], ["N", "2i", 0.2865, 0.4186, 0.3903], ["N", "2i", 0.2692, 0.6698, 0.2921], ["N", "2i", 0.3122, 0.4476, 0.2624]], "relaxed_in": "r²SCAN+rVV10", "starting_structure": "a measured one from the Crystallography Open Database"}, "ground_state": {"method": "r²SCAN+rVV10", "program": "dft", "energy_above_hull_meV_per_atom": 259, "magnetic_order": "antiferromagnetic"}, "notes_on_the_results": {"notes": ["By Löwdin's projections, N1's p orbital along the axis of Vzz holds 1.56 electrons, and the two across it 1.17 each on average; N2's p orbital along the axis of Vzz holds 1.55 electrons, and the two across it 1.11 each on average; N3's p orbital along the axis of Vzz holds 1.55 electrons, and the two across it 1.12 each on average. These counts move charge from anions to cations, so they compare only between sites with like neighbours, and to about 0.03 electron. In our tests such counts followed large changes of a gradient, but not always those of about 10%.", "Where the asymmetry is near 1, Vzz's sign and axis say little.", "The remaining notes are on the crystal's structure and ground state.", "Its volume ends 8% smaller than in the measured structure from which it began. The calculation leaves out thermal and zero-point expansion.", "Where a spin is spread over several atoms, as here, the gap in r²SCAN+rVV10 was typically about half of HSE06's in our tests."]}, "run_times": {"this_property": ["r²SCAN+rVV10 single point with electric field gradients (78 atoms, 60 k-points, spin-polarised): 4.8 min on 16 vCPUs (Intel Xeon).", "r²SCAN+rVV10 single point (78 atoms, 60 k-points, spin-polarised): 4.2 min on 16 vCPUs (Intel Xeon).", "Together these used 2.4 vCPU-hours."]}}